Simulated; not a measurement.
{"material": "amorphous Si₅₇B₃₁Al₁₂ oxynitride with 15% N", "nominal_atomic_percent": {"Al": 4.51, "B": 11.65, "N": 9.36, "O": 53.05, "Si": 21.42}, "how_its_cells_were_made": "The learned potential PET-MAD-S 1.6 cooled 6 melts of about 99 atoms (starting temperature 4100 to 4500 K) at 110 to 120 K/ps, with its pressure corrected to DFT's, to 45% of their starting temperature, and then to 300 K in a few ps. VASP, in r²SCAN+rVV10 without spin, then relaxed each glass's atoms and volume at 0 K. Springs kept the hot anions from pairing. So fast a quench leaves more disorder than a real glass has, and the composition may really crystallise or unmix.", "caution": "Some of these results are doubtful; see the notes after them.", "cell": "Number 2 of 6. One cell's values scatter about the glass's.", "atoms_in_the_cell": {"Al": 5, "B": 12, "N": 9, "O": 54, "Si": 21}, "structure": {"method": "A learned potential's quench, last relaxed in r²SCAN+rVV10 by our DFT code.", "cubic_cell_side_angstrom": 11.072, "positions_angstrom": {"Al": [[4.34, 7.05, 1.69], [8.21, 0.47, 0.06], [1.97, 7.04, 6.27], [5.15, 0.17, 3.29], [3.15, 5.1, 10.35]], "B": [[2.38, 6.36, 2.85], [5.95, 2.47, 2.3], [9.62, 1.57, 2.24], [0.9, 6.31, 8.13], [2.23, 8.79, 4.39], [8.1, 6.77, 4.31], [8.27, 10.84, 6.29], [1.66, 3.09, 2.35], [9.14, 0.02, 8.48], [8.72, 8.89, 7.6], [4.77, 0.44, 10.07], [7.16, 2.93, 10.18]], "N": [[1.63, 7.52, 7.98], [5.81, 8.05, 1.99], [3.72, 6.08, 3.15], [3.56, 1.02, 10.44], [7.13, 3.9, 9.32], [9.74, 1.28, 0.96], [1.38, 8.16, 5.09], [9.32, 1.78, 3.49], [9.29, 0.8, 9.64]], "O": [[0.2, 5.63, 9.02], [3.0, 5.18, 8.6], [2.38, 7.3, 1.76], [2.09, 1.58, 8.22], [9.56, 4.93, 7.14], [1.8, 1.3, 5.62], [0.45, 3.75, 2.26], [9.85, 5.84, 2.64], [6.55, 1.39, 3.03], [3.06, 9.32, 3.55], [5.89, 9.89, 4.01], [8.18, 9.47, 6.46], [0.88, 5.68, 6.75], [7.16, 5.6, 7.03], [1.82, 0.49, 3.15], [8.85, 7.53, 7.77], [3.98, 8.26, 9.17], [9.98, 5.57, 0.12], [0.3, 3.06, 6.94], [4.05, 3.71, 10.76], [7.5, 5.63, 3.82], [2.26, 2.55, 1.25], [7.75, 7.99, 3.85], [4.89, 2.13, 1.56], [4.12, 1.14, 4.3], [5.35, 7.41, 4.72], [10.79, 3.23, 10.24], [8.9, 0.54, 7.23], [7.19, 2.0, 0.01], [2.24, 2.98, 3.59], [7.59, 10.04, 0.78], [2.82, 3.49, 6.53], [6.3, 8.15, 10.48], [8.97, 6.67, 5.35], [1.58, 5.06, 0.0], [10.87, 7.82, 1.28], [9.14, 9.7, 8.62], [5.13, 4.13, 7.46], [4.13, 10.79, 1.9], [2.22, 10.14, 8.97], [5.32, 4.67, 4.8], [1.27, 5.9, 3.42], [5.62, 6.18, 8.91], [4.22, 6.49, 11.06], [10.7, 4.43, 4.76], [7.7, 0.4, 5.21], [3.52, 5.97, 6.06], [6.35, 3.73, 2.55], [0.85, 0.88, 10.4], [1.67, 8.03, 10.48], [1.65, 9.74, 1.33], [5.84, 11.04, 9.72], [8.3, 7.44, 1.02], [7.38, 3.06, 4.88]], "Si": [[6.17, 8.38, 3.65], [11.05, 4.94, 3.27], [2.14, 0.61, 9.5], [0.12, 4.8, 10.43], [4.5, 6.04, 4.65], [8.62, 6.22, 6.85], [1.74, 2.32, 6.85], [3.65, 4.65, 7.24], [1.28, 8.23, 0.93], [9.69, 6.68, 1.24], [2.66, 10.43, 2.37], [2.57, 1.49, 4.21], [3.68, 2.39, 0.49], [10.47, 1.63, 10.52], [7.05, 8.51, 0.83], [6.35, 4.88, 8.26], [7.86, 1.64, 4.22], [2.36, 8.53, 9.11], [5.09, 7.33, 9.86], [10.86, 4.46, 6.36], [6.7, 4.28, 4.07]]}}, "density": {"method": "The volume that VASP's r²SCAN+rVV10 gave after the learned potential's quench.", "known_error": "It was 4% from the measured density (root mean square) in 45 oxide glasses and dense films.", "g_per_cm3": 2.26}, "thermal_conductivity": {"method": "Calculated by the harmonic theory of Allen and Feldman, in r²SCAN+rVV10 without spin, by our plane-wave PAW DFT code. That relaxed the cell's atoms again at its volume, to 0.003 eV/Å, and found its force constants by perturbation theory, at 500 eV and Γ. They were interpolated to 4×4×4 wavevectors, with the long-ranged forces of the Born charges. A mode's diffusivity sums its couplings to the others by the heat flux, and we gave that sum's delta function a Gaussian's standard deviation of 1.6 meV, which is four spacings of the lower half of the modes. The modes have Bose–Einstein statistics, and the structure is frozen at every temperature. Anharmonicity, the long free paths of sound waves, any electrons' heat and a film's interfaces are left out.", "known_error": "It usually reads low, and it failed its check on films. For about 55 bulk oxide glasses at room temperature, it gave a median 0.8 of the measured value, and 0.65 to 1.1 for eight in ten. About a quarter of those were measured as diffusivities, which we multiplied by our own heat capacities. For 19 oxide and nitride films the median was 0.8 too, but that range was 0.5 to 1.6, and it predicted the changes between one laboratory's films no better than assuming none. In–Zn and In–Ga–Zn oxides read 0.45 to 0.75, and no oxide of Hf or Zr could be checked. Other temperatures are nearly unchecked, and the cold values can be much lower still, as Si₃N₄'s was at 100 K.", "at_300_k_w_per_m_k": 0.834, "along_x_y_and_z_at_300_k_w_per_m_k": [0.72, 0.973, 0.81], "by_temperature_w_per_m_k": {"100 K": 0.409, "150 K": 0.571, "200 K": 0.686, "250 K": 0.77, "300 K": 0.834, "400 K": 0.923, "500 K": 0.98, "600 K": 1.02}}, "dielectric_response": {"method": "Perturbation theory in r²SCAN+rVV10 by our DFT code, on a shifted 2×2×2 mesh, with the ions' part from the harmonic modes at Γ. One soft mode can dominate that part in a cell.", "known_error": "These weren't themselves checked against measurements. In 356 oxide cells both constants were a median 2% above those of a method in VASP, whose static constant erred by about 25% against measured oxides. That one was 1.6 to 1.8 times too high for five of nine films with much La or Zr, and only 0.4 to 0.6 of the four highest measured constants, those of Nb₂O₅, SrTa₂O₆, LaLuO₃ and a bismuth borate.", "electronic_dielectric_constant": 2.4, "static_dielectric_constant": 4.51, "mean_born_charges_e": {"Al": 2.6, "B": 1.97, "N": -1.86, "O": -1.66, "Si": 3.31}}, "notes_on_the_results": {"caution": ["In this cell, as last relaxed in r²SCAN+rVV10 by our DFT code, boron has only two neighbours within 2 Å at 4 of 12 sites. The learned potential's fast quench often leaves such atoms, which a real glass needn't have. In r²SCAN+rVV10, cells with them typically have a harmonic mode at 1,800 to 2,100 cm⁻¹, which cells without them lack."]}, "run_times": ["r²SCAN+rVV10 relaxation, perturbation theory with a field and Allen–Feldman sums in our DFT code (101 atoms): 398 s on 16 vCPUs (AMD EPYC)."]}